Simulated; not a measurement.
{"series": "Loss of a proton from M(II) with 1 × ethylenediaminetetraacetate, at a net charge of −1", "what_changes": "the element M", "about": "These values are gathered from the members' own records, and the series may have further members that aren't given here. A pair of members is compared in the methods that have both. The methods disagree on it if two put it in opposite orders, each by more than any stated margin, and it's otherwise too close to tell if one is within that margin. Signs are counted likewise. A percentage is null where the mean size is within the margin. Agreement between methods doesn't show that they're right.", "quantities": [{"quantity": "pKa, with 12 outer waters", "methods_and_checks": ["Single points in def2-TZVPD and SMD water, with any CCSD(T) in a local approximation (DLPNO) and near its basis limit, on B3LYP-D4's structures and vibrations of the lowest forms that a learned potential proposed, at 25 °C. Any CCSD(T) has ωB97M-V's outer waters. All methods share their arrangements, which scatter by about 6 kJ/mol a solute, so small differences between members may be chance. Against 183 pKa values of complexes and oxoacids that were measured, or follow from measured constants, ωB97M-V's values with 12 outer waters were 1.6 powers of ten off on average (26% of their mean size), with a mean error of −0.3. The other methods' average misses were: PBE0-D3(BJ) 2.2, r²SCAN-D4 2.6, CCSD(T) 2.1 (on 81). Between like-charged cases that differ only in the ion or the ligand, the 1548 changes were off by 55% of their measured mean size, and 90% of the 1221 of a power of ten or more had the right sign. Within one oxidation state, the 563 changes were off by 80% of their measured mean size, and 85% of the 362 of a power of ten or more had the right sign. The check of ωB97M-V, whose marks were 2 powers of ten, 50% and 85%, was missed. "], "members": [{"member": "Co", "note": "[Co(C₁₀H₁₃N₂O₈)(H₂O)]⁻ ⇌ [Co(C₁₀H₁₂N₂O₈)(H₂O)]²⁻ + H⁺.", "ωB97M-V": -0.1, "PBE0-D3(BJ)": 1.2, "r²SCAN-D4": -0.8}, {"member": "Ni", "note": "[Ni(C₁₀H₁₃N₂O₈)]⁻ + H₂O ⇌ [Ni(C₁₀H₁₂N₂O₈)(H₂O)]²⁻ + H⁺. Its record lists a doubt.", "ωB97M-V": 4.7, "PBE0-D3(BJ)": 3.6, "r²SCAN-D4": 3.5}, {"member": "Cu", "note": "[Cu(C₁₀H₁₃N₂O₈)]⁻ ⇌ [Cu(C₁₀H₁₂N₂O₈)]²⁻ + H⁺.", "ωB97M-V": 5.1, "PBE0-D3(BJ)": 5.4, "r²SCAN-D4": 4.2}, {"member": "Zn", "note": "[Zn(C₁₀H₁₃N₂O₈)]⁻ ⇌ [Zn(C₁₀H₁₂N₂O₈)]²⁻ + H⁺.", "ωB97M-V": 5.8, "PBE0-D3(BJ)": 4.7, "r²SCAN-D4": 4.8}], "agreement": {"margin": 0.5, "all methods": {"on_each_member's_sign": {"agree": 3, "disagree": 1}, "on_each_pair's_order": {"agree": 4, "disagree": 1, "too_close_to_tell": 1}}, "PBE0-D3(BJ) against ωB97M-V": {"on_each_member's_sign": {"agree": 3, "disagree": 0, "too_close_to_tell": 1}, "on_each_pair's_order": {"agree": 4, "disagree": 1, "too_close_to_tell": 1}, "mean_difference": -0.15, "mean_absolute_difference_as_percent_of_the_mean_size": 24.2, "mean_absolute_difference_in_changes_between_members_as_percent_of_their_mean_size": 47.5}, "r²SCAN-D4 against ωB97M-V": {"on_each_member's_sign": {"agree": 3, "disagree": 0, "too_close_to_tell": 1}, "on_each_pair's_order": {"agree": 5, "disagree": 0, "too_close_to_tell": 1}, "mean_difference": -0.95, "mean_absolute_difference_as_percent_of_the_mean_size": 24.2, "mean_absolute_difference_in_changes_between_members_as_percent_of_their_mean_size": 8.8}}}, {"quantity": "pKa, with no outer waters", "methods_and_checks": ["Single points in def2-TZVPD and SMD water, with any CCSD(T) in a local approximation (DLPNO) and near its basis limit, on B3LYP-D4's structures and vibrations of the lowest forms that a learned potential proposed, at 25 °C. Each species' form was chosen by ωB97M-V, allowing for outer waters, and so needn't be its lowest without them, or in another method. Against 184 pKa values of complexes and oxoacids that were measured, or follow from measured constants, ωB97M-V's values with no outer waters were 3.7 powers of ten off on average (61% of their mean size), with a mean error of −1.6. The other methods' average misses were: PBE0-D3(BJ) 3.7, r²SCAN-D4 3.6, LC-ωPBE-D3(BJ) 3.8, CCSD(T) 4.3 (on 98). Between like-charged cases that differ only in the ion or the ligand, the 1583 changes were off by 91% of their measured mean size, and 87% of the 1256 of a power of ten or more had the right sign. Within one oxidation state, the 564 changes were off by 118% of their measured mean size, and 85% of the 363 of a power of ten or more had the right sign. The check of ωB97M-V, whose marks were 2 powers of ten, 50% and 85%, was missed. "], "members": [{"member": "Co", "note": "[Co(C₁₀H₁₃N₂O₈)(H₂O)]⁻ ⇌ [Co(C₁₀H₁₂N₂O₈)(H₂O)]²⁻ + H⁺.", "ωB97M-V": 1.5, "PBE0-D3(BJ)": 5.3, "r²SCAN-D4": 2.9, "LC-ωPBE-D3(BJ)": 5.2}, {"member": "Ni", "note": "[Ni(C₁₀H₁₃N₂O₈)]⁻ + H₂O ⇌ [Ni(C₁₀H₁₂N₂O₈)(H₂O)]²⁻ + H⁺. Its record lists a doubt.", "ωB97M-V": 3.6, "PBE0-D3(BJ)": 5.6, "r²SCAN-D4": 4.2, "LC-ωPBE-D3(BJ)": 6.9}, {"member": "Cu", "note": "[Cu(C₁₀H₁₃N₂O₈)]⁻ ⇌ [Cu(C₁₀H₁₂N₂O₈)]²⁻ + H⁺.", "ωB97M-V": 2.6, "PBE0-D3(BJ)": 5.2, "r²SCAN-D4": 4.2, "LC-ωPBE-D3(BJ)": 6.2}, {"member": "Zn", "note": "[Zn(C₁₀H₁₃N₂O₈)]⁻ ⇌ [Zn(C₁₀H₁₂N₂O₈)]²⁻ + H⁺.", "ωB97M-V": 1.5, "PBE0-D3(BJ)": 4.1, "r²SCAN-D4": 2.7, "LC-ωPBE-D3(BJ)": 4.2}], "agreement": {"margin": 0.5, "all methods": {"on_each_member's_sign": {"agree": 4, "disagree": 0}, "on_each_pair's_order": {"agree": 2, "disagree": 0, "too_close_to_tell": 4}}, "PBE0-D3(BJ) against ωB97M-V": {"on_each_member's_sign": {"agree": 4, "disagree": 0}, "on_each_pair's_order": {"agree": 2, "disagree": 0, "too_close_to_tell": 4}, "mean_difference": 2.75, "mean_absolute_difference_as_percent_of_the_mean_size": 119.6, "mean_absolute_difference_in_changes_between_members_as_percent_of_their_mean_size": 73.0}, "r²SCAN-D4 against ωB97M-V": {"on_each_member's_sign": {"agree": 4, "disagree": 0}, "on_each_pair's_order": {"agree": 4, "disagree": 0, "too_close_to_tell": 2}, "mean_difference": 1.2, "mean_absolute_difference_as_percent_of_the_mean_size": 52.2, "mean_absolute_difference_in_changes_between_members_as_percent_of_their_mean_size": 43.2}, "LC-ωPBE-D3(BJ) against ωB97M-V": {"on_each_member's_sign": {"agree": 4, "disagree": 0}, "on_each_pair's_order": {"agree": 5, "disagree": 0, "too_close_to_tell": 1}, "mean_difference": 3.33, "mean_absolute_difference_as_percent_of_the_mean_size": 144.6, "mean_absolute_difference_in_changes_between_members_as_percent_of_their_mean_size": 44.6}}}]}